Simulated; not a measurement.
{"formula": "Y3InO6", "space_group": "R-3", "property": "orbital make-up of the electronic states", "method": {"name": "r²SCAN, with Löwdin's projections of the states", "program": "our DFT code", "known_error": "In our tests on 61 crystals, our DFT code and VASP agreed within 0.05 eV on a centre and 1 point on a share nine times in ten, but another choice of orbitals often changes a share by 10 to 60% of itself, and typically moves a centre by 0.1 eV, or by 0.3 for an early metal's d and 0.7 for a metal's p."}, "notes": ["Our DFT code projects the states on free atoms' orbitals, made orthogonal by Löwdin's method, and our own script averages over energy, so counts and shares are approximate.", "A shell's centre is the mean energy of the middle 80% of its filled states, over all its element's atoms, and its marks are the means around their 10% and 90% points. Its count includes its share of the bonds, so a formally empty shell has one too.", "What a shell has below the lowest energy that is counted, as in the 2s bands of N, O and F, is left out, so its count can be short.", "Energies are from the valence-band top, and states are counted down to −12 eV, or −17 for In 5s. A shell may have gaps between its marks, so its centre is a mean and needn't be a level. Weight in a distant band can pull a mark far out, and the centre too.", "The shares of the highest filled and the lowest empty state are means over any states that are degenerate with them. Those within 0.3 eV can differ, since a flatter band nearby can outweigh that state.", "The d shell of Y is wide enough to take in part of the neighbours' states, so its weight in the filled states can be too high.", "These states are calculated without spin–orbit coupling, which would split In 5p.", "The remaining notes are on the crystal's structure and ground state.", "The gap in r²SCAN is typically 20 to 30% too narrow, by our tests."], "caution": "Some of these results are doubtful; see the notes after them.", "values": {"filled_shells": {"Y 4d": {"electrons_per_atom": 1.2, "centre_eV": -1.99, "lower_mark_eV": -3.5, "upper_mark_eV": -0.8}, "In 5s": {"electrons_per_atom": 0.6, "centre_eV": -5.32, "lower_mark_eV": -15.1, "upper_mark_eV": -3.4}, "In 5p": {"electrons_per_atom": 0.7, "centre_eV": -2.65, "lower_mark_eV": -3.2, "upper_mark_eV": -1.5}, "O 2p": {"electrons_per_atom": 5.0, "centre_eV": -1.45, "lower_mark_eV": -3.1, "upper_mark_eV": -0.4}}, "shares_within_0.3_eV_of_the_valence_band_top_percent": {"O 2p": 93, "Y 4d": 3, "the rest": 4}, "shares_within_0.3_eV_of_the_conduction_band_bottom_percent": {"In 5s": 17, "O 2p": 10, "Y 4d": 4, "In 5p": 1, "the rest": 68}, "shares_of_the_highest_filled_state_percent": {"O 2p": 94, "Y 4d": 2, "the rest": 4}, "shares_of_the_lowest_empty_state_percent": {"In 5s": 16, "O 2p": 7, "Y 4d": 2, "the rest": 74}}, "structure": {"cell": {"a": 9.521, "c": 11.064}, "sites": [["Y", "18f", 0.0407, 0.2664, 0.2065], ["In", "3a", 0, 0, 0], ["In", "3b", 0, 0, 0.5], ["O", "18f", 0.0268, 0.2136, 0.4028], ["O", "18f", 0.0281, 0.1873, 0.8752]], "relaxed_in": "r²SCAN", "starting_structure": "a calculated one from the Alexandria database"}, "ground_state": {"method": "r²SCAN", "program": "our DFT code", "energy_above_hull_meV_per_atom": 9, "magnetic_order": "none"}, "notes_on_the_results": {"notes": ["The rest of the states lies in shells that aren't named, such as most elements' outer s, or in no orbital, as between the atoms. At the conduction-band bottom it is so large that the named shells are a poor description. Most metals' empty p shells aren't projected on, so their neighbours' counts and shares take in part of that weight.", "The remaining notes are on the crystal's structure and ground state.", "Learned potentials relaxed some other structures of this formula and put them higher, and DFT didn't calculate them, so one may still be lower."]}, "run_times": {"this_property": ["Our DFT code, r²SCAN single point with density of states (20 atoms, 4×4×4 k-mesh, 9×9×9 k-mesh for the density of states): 14 s on 16 vCPUs (AMD EPYC)."]}}